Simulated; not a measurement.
{"formula": "Ag2HgSnSe4", "space_group": "Pmn2_1", "property": "barrier to an atom's migration", "of": {"atom": "Ag", "mechanism": "vacancy", "path": "the easiest"}, "method": {"name": "r²SCAN+rVV10 in a supercell, on paths from nudged elastic bands in the learned potential PET-MAD", "program": "The DFT code, with UPET 0.3.1 and ASE 3.30 for the paths", "known_error": "For vacancies in eight pure metals in our tests, plain r²SCAN missed measured barriers by 0.12 eV on average."}, "notes": ["The barrier is the least energy, above the lowest form of one isolated vacancy, at which the hops that were found join into an endless path. The energy to make the vacancy, its binding to other defects, and zero-point motion are left out.", "The supercell has 64 atoms and repeats every 13.3 Å, with the crystal's lattice held. The vacancy is neutral, since the crystal comes out as a metal. If the real one has a gap, its vacancy may be charged, and have another barrier.", "The potential's own figures, the neighbours at the saddle and the size corrections come from structures that the learned potential PET-MAD relaxed and DFT didn't. The potential was trained on r²SCAN.", "Each energy has its own size correction, for the strain between the defect and its periodic copies, which the potential finds in a cell of 256 atoms.", "The search follows a limited number of forms and hops, and can miss a lower path.", "Fixed settings of the search for hops, unless a run says otherwise: BFGS relaxes the defect's forms to 0.015 eV/Å or for 150 steps, whichever comes first. Each hop is first relaxed halfway along, in up to 5 of the roomiest ways past the atoms in between. Only hops that may bear on a barrier, and a few more, get a band, by one of those ways. Another way gets one only if its middle lies below that band's top, so a lower way can be missed. A band starts with 5 to 9 images between its ends, and has springs of 1 eV/Å² and the improved tangent. FIRE moves it to 0.3 eV/Å or for 25 steps, and then, with its top image climbing and looser limits for the others, to 0.04 eV/Å or for 80 steps. A band that passes a resting place is split there. A top image that hasn't settled is then moved on its own, by BFGS. A hop is given up if its ends relax to other places, if over 0.12 eV/Å is left on its top image, or if an atom jumps over 2.2 Å between images. In a larger cell BFGS relaxes each form and saddle to 0.01 eV/Å or for 110 steps, with a saddle kept from moving along its unstable mode, or along its band if none is found. It counts as lost there if its fastest atom's distance to one of its 4 nearest neighbours changes by over 0.3 Å. Any band still running 120 minutes into the search is stopped, and so is any relaxation at 180 minutes.", "Fixed settings of the denser bands in PET-MAD: up to 12 hops that still have no saddle, and may decide the easiest path or the barrier that was asked for, get such bands from two starts, and keep the lower. Those have 7 to 35 images between their ends, whatever number the run has set, and springs of 5 eV/Å². FIRE moves them whole for up to 250 steps, and only then do their top images climb, by BFGS. They are given up 220 minutes into the search, and in this potential the search's other two limits on time are 180 minutes longer than usual.", "Fixed settings of DFT's correction of a hop: it takes up to 10 quasi-Newton steps, which start from the potential's force constants and move no atom over 0.2 Å. They end once the next is predicted to change the energy by under 0.02 eV, or 0.06 after the last that is allowed, and that change is added. A saddle whose first forces reach 0.15 eV/Å (rms) is also tested by a step off it, if any step is left.", "The values leave out spin–orbit coupling.", "The remaining notes are on the crystal's structure and ground state.", "r²SCAN+rVV10 puts Cu's and Ag's filled d levels too high, so such a compound's gap is typically 0.6 to 1.1 eV too narrow, and can close."], "caution": "Some of these results are doubtful; see the notes after them.", "structure": {"cell": {"a": 8.386, "b": 7.45, "c": 7.073}, "sites": [["Ag", "4b", 0.2438, 0.1794, 0], ["Hg", "2a", 0, 0.3518, 0.4695], ["Sn", "2a", 0, 0.6678, 0.9791], ["Se", "2a", 0, 0.3489, 0.8529], ["Se", "2a", 0, 0.6828, 0.3408], ["Se", "4b", 0.2554, 0.1562, 0.3665]], "relaxed_in": "r²SCAN+rVV10", "starting_structure": "a measured one from the Crystallography Open Database"}, "values": {"barrier_eV": 0.6, "path_crosses_the_crystal": "in the ac plane", "hops_calculated_in_DFT": [{"between": "two Ag sites", "length_Å": 4.3, "direction": "along a", "saddle_above_the_lowest_form_eV": 0.54}, {"between": "two Ag sites", "length_Å": 4.43, "saddle_above_the_lowest_form_eV": 0.6}, {"between": "two Ag sites", "length_Å": 4.09, "direction": "along a", "saddle_above_the_lowest_form_eV": 0.61}, {"between": "two Ag sites", "length_Å": 6.1, "saddle_above_the_lowest_form_eV": 0.65}], "neighbours_of_the_moving_atom": {"at_the_limiting_saddle": "4 Se at 2.51 to 2.78 Å and 1 Hg at 3.18 Å", "nearest_other_atom_there": "Sn at 3.51 Å", "nearest_Se_there_had_they_not_moved": "2.22 to 2.93 Å", "nearest_Se_when_it_is_on_its_lattice_site": "4 at 2.60 to 2.67 Å"}, "size_correction_in_the_barrier_eV": 0.02, "by_the_learned_potential_alone": {"barrier_eV": 0.62, "energies_along_the_limiting_hop_without_size_correction_eV": [0.0, 0.09, 0.36, 0.6, 0.57, 0.44, 0.28, 0.1, 0.0], "limiting_hop_bows_by_Å": 0.9}}, "ground_state": {"method": "r²SCAN+rVV10", "program": "dft", "energy_above_hull_meV_per_atom": 14, "magnetic_order": "none"}, "notes_on_the_results": {"notes": ["For the lowest vacancy, the limiting saddle and 2 of the other saddles, DFT's energy is that of a structure which the potential relaxed and DFT didn't, since DFT's forces on it were already small.", "On the potential's vacancy and saddle, r²SCAN+rVV10 found forces of 0.04 eV/Å (rms), for which the change from relaxing, under 0.02 eV, was only estimated.", "Of 6 candidate hops, the potential has a finished band for each. With no correction for the cell's size, it has the limiting hop's top at 0.60 eV. The lowest hops that this calculation left to the potential are one of 5.94 Å, with its top at 0.91 eV; one of 6.10 Å, at 0.99 eV.", "Joining hops into one network in all three directions takes 0.87 eV without a size correction, by a calculation that rests partly on structures which only the potential relaxed. The search tries no hop longer than 6.3 Å, and the 0.87 eV hop is nearly that long, so it may have missed a lower path. The 0.87 eV is by Ag's own sites alone, and a path by way of Hg's is probably lower.", "To the potential this lattice is squeezed, with a mean pressure of 1.0 GPa, which can shift its own values.", "In the supercell the potential has 0.60 eV for the saddle that limits its own easiest path, and on the same structures, with no atom moved, a second potential, PET-OMat, has 0.61 eV."]}, "run_times": {"this_property": ["The learned potential PET-MAD, relaxations and nudged elastic bands for a vacancy's hops, then single points of the smaller cell in PET-OMat (63 atoms, at least 6 paths, minima and saddles relaxed again with 255 atoms): 5.7 min on 16 vCPUs (Intel Xeon).", "The learned potential PET-MAD, finite-difference Hessian to precondition DFT's steps, 5 runs (63 atoms): 31 to 85 s each on 4 vCPUs, summing to 5.0 min.", "r²SCAN+rVV10 single point, 6 runs (63 atoms, 32 k-points): 2.2 to 2.7 min each on 16 vCPUs (AMD EPYC), summing to 15 min.", "Together these used 5.8 vCPU-hours."]}}